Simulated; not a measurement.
{"formula": "Y2Te3", "space_group": "R-3m", "property": "point defect", "of": {"defect": "interstitial Y"}, "method": {"name": "HSE06 supercell at one k-point, with the atoms held where r²SCAN+rVV10 left them after a search in PBEsol, and corrected for its size", "program": "VASP 6.6.1, with our DFT code for the band gap and the permittivities, and pydefect 0.10.1 for the correction"}, "notes": ["Charges from +3 to +1 were calculated, in a supercell of 50 atoms whose images lie 11.5 Å apart. There, at one mean-value k-point, away from Γ, VASP relaxed ten defect structures with PBEsol, and then, with r²SCAN+rVV10, the best at each charge that the defect held. A relaxation stops, often at its first step in the second functional, once it is predicted to gain under 4 meV more in the first or 8 meV in the second, and that gain is counted. One that runs out of steps may have up to 50 meV left. The size correction (after Kumagai and Oba) uses a static permittivity of 7.7 to 17.2 by axis.", "Each charge's spin was chosen at a k-point that splits degenerate levels, and in PBEsol unless another came close there, so a higher one may be the true one. Only its likeliest places were calculated, so a lower one may have been missed. Only the nearest neighbours are listed, so longer bonds may be left out.", "The remaining notes are on the crystal's structure and ground state.", "The gap in r²SCAN+rVV10 is typically 20 to 30% too narrow, by our tests.", "With spin–orbit coupling a gap in r²SCAN+rVV10 is usually too narrow, so it needn't be nearer the real one than the gap without."], "caution": "Some of these results are doubtful; see the notes after them.", "structure": {"cell": {"a": 4.365, "c": 31.413}, "sites": [["Y", "6c", 0, 0, 0.3969], ["Te", "3a", 0, 0, 0], ["Te", "6c", 0, 0, 0.2196]], "relaxed_in": "r²SCAN+rVV10", "starting_structure": "a calculated one from the Alexandria database"}, "values": {"host_band_gap_eV": 1.51, "stable_charges": [3, 2, 1, 0], "further_charges_may_be_stable": true, "transition_levels": [{"charges": "+3/+2", "above_valence_band_eV": 0.69, "below_conduction_band_eV": 0.82}, {"charges": "+2/+1", "above_valence_band_eV": 1.06, "below_conduction_band_eV": 0.45}, {"charges": "+1/0", "above_valence_band_eV": null, "below_conduction_band_eV": null}]}, "ground_state": {"method": "r²SCAN+rVV10", "program": "our DFT code", "energy_above_hull_meV_per_atom": 74, "magnetic_order": "none"}, "notes_on_the_results": {"notes": ["VASP then ran HSE06 on three of the defect's structures and on the perfect cell, with the atoms held. Those are the states that were stable in r²SCAN or might become so, and the hybrid hasn't tested any other charge. The valence-band top is the perfect cell's highest level, moved by r²SCAN's step from its k-point to the true top, and the gap of 1.5 eV is HSE06's by our DFT code. These values leave out spin–orbit coupling, which narrows the ground state's gap by 0.21 eV.", "As the Fermi level rises through the gap, the defect's charge goes from +3 to +2, then +1, then 0. (+3/+2) lies 0.69 eV above the valence-band top and 0.82 eV below the conduction-band bottom. (+2/+1) lies 1.06 eV above the valence-band top and 0.45 eV below the conduction-band bottom. (+1/0) isn't settled: at a charge of 0, its electron might trap itself in so polar a crystal, and no distortion that would trap it was calculated. It isn't known whether the defect can turn negative.", "Counting from the valence-band top, the study from r²SCAN+rVV10's energies, in the same gap, has (+3/+2) at 0.61 eV; (+2/+1) at 0.99 eV; (+1/0) not settled.", "At a charge of +3, it has 6 Te at 3.05 Å and 2 Y at 3.59 Å. At a charge of +2, with one unpaired electron and 69% of the atoms' spin on three Y, it has 6 Te at 3.06 Å and 2 Y at 3.50 Å. At a charge of +1, it has 6 Te at 3.04 to 3.08 Å and 2 Y at 3.50 Å.", "The remaining notes are on the crystal's structure and ground state.", "The crystal lies 74 meV per atom above another structure of this formula, one from the Materials Project in space group Fddd."], "on_the_method": {"known_error": "This sort of defect wasn't checked systematically, but donors' levels deeper than 0.1 eV were 0.3 eV from measured ones on average, and anion vacancies' 0.5 eV."}}, "run_times": {"this_property": ["Our DFT code, r²SCAN single point, 2 runs (5 atoms): 5 s (64 k-points) and 9 s (338 k-points) on 4 vCPUs (Intel Xeon).", "Our DFT code, r²SCAN single point with band energies, 4 runs (5 atoms): from 7 s (64 k-points, bands at 19 k-points) to 9 s (64 k-points, bands at 49 k-points) on 4 vCPUs (Intel Xeon), summing to 31 s.", "Our DFT code, HSE06 single point with band energies (5 atoms, 100 k-points, bands at 4 k-points): 80 s on 16 vCPUs (Intel Xeon).", "Our DFT code, r²SCAN DFPT Γ-point phonons, permittivity and Born charges with their ground state (5 atoms, 100 k-points, 500-point k-mesh for the density and further k-points of its own for the field's response): 71 s on 16 vCPUs (Intel Xeon).", "pydefect, finite-size charge corrections, 16 runs: 2 to 5 s each on 4 vCPUs (AMD EPYC), summing to 40 s.", "Its runs, timed or not, include those on the perfect crystal, and the semilocal search for the defect's structures."]}}